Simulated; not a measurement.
{"formula": "Sc4Ge2C", "space_group": "I4/mmm", "property": "orbital make-up of the electronic states", "method": {"name": "r²SCAN, with Löwdin's projections of the states", "program": "our DFT code", "known_error": "In our tests on 61 crystals, our DFT code and VASP agreed within 0.05 eV on a centre and 1 point on a share nine times in ten, but another choice of orbitals often changes a share by 10 to 60% of itself, and typically moves a centre by 0.1 eV, or by 0.3 for an early metal's d and 0.7 for a metal's p."}, "notes": ["Our DFT code projects the states on free atoms' orbitals, made orthogonal by Löwdin's method, and our own script averages over energy, so counts and shares are approximate.", "A shell's centre is the mean energy of the middle 80% of its filled states, over all its element's atoms, and its marks are the means around their 10% and 90% points. Its count includes its share of the bonds, so a formally empty shell has one too.", "Energies are from the Fermi level, and states are counted down to −17 eV. A shell may have gaps between its marks, so its centre is a mean and needn't be a level. Weight in a distant band can pull a mark far out, and the centre too.", "Densities of states are of both spins, and are converged to about 5%, except beside narrow peaks and in dips. Those at the Fermi level are averaged over about 0.1 eV, so beside a steep edge they take in its tail.", "The rest of the states lies in shells that aren't named, such as most elements' outer s, or in no orbital, as between the atoms. Most metals' empty p shells aren't projected on, so their neighbours' counts and shares take in part of that weight.", "The d shell of Sc is wide enough to take in part of the neighbours' states, so its weight in the filled states and at the Fermi level can be too high."], "structure": {"cell": {"a": 4.329, "c": 14.18}, "sites": [["Sc", "4c", 0, 0.5, 0], ["Sc", "4e", 0, 0, 0.1638], ["Ge", "4e", 0, 0, 0.3605], ["C", "2a", 0, 0, 0]], "relaxed_in": "r²SCAN", "starting_structure": "a calculated one from the Open Quantum Materials Database"}, "values": {"filled_shells": {"Sc 3d": {"electrons_per_atom": 1.7, "centre_eV": -2.49, "lower_mark_eV": null, "upper_mark_eV": -1.0}, "Ge 4s": {"electrons_per_atom": 1.5, "centre_eV": -8.49, "lower_mark_eV": -8.9, "upper_mark_eV": -7.2}, "Ge 4p": {"electrons_per_atom": 3.5, "centre_eV": -2.21, "lower_mark_eV": -3.9, "upper_mark_eV": -1.2}, "C 2p": {"electrons_per_atom": 3.5, "centre_eV": -2.96, "lower_mark_eV": -4.2, "upper_mark_eV": -1.8}}, "states_at_the_fermi_level_per_eV_per_atom": 0.08, "mean_states_per_eV_per_atom_in_ranges_from_the_fermi_level": {"−1.5 to 0 eV": 0.31, "−0.3 to 0 eV": 0.047, "0 to 0.3 eV": 0.3, "0 to 1.5 eV": 0.68}, "shares_at_the_fermi_level_percent": {"Sc 3d": 78, "Ge 4p": 14, "C 2p": 3, "Ge 4s": 1, "the rest": 5}, "states_at_the_fermi_level_per_eV_per_atom_of_its_element": {"Sc 3d": 0.11, "Ge 4s": 0.002, "Ge 4p": 0.04, "C 2p": 0.015}}, "ground_state": {"method": "r²SCAN", "program": "our DFT code", "energy_above_hull_meV_per_atom": 0, "magnetic_order": "none"}, "notes_on_the_results": {"notes": ["Part of Sc 3d lies far down, among the s bands, which pull its lower mark down to −7.0 eV, so that isn't given as a value.", "Within 1.5 eV of the Fermi level the density of states, per eV and atom and averaged over about 0.1 eV, is highest (1.18) at the upper end of that range. Within 1.5 eV of the Fermi level it is lowest (0.042) at −0.15 eV."]}, "run_times": {"this_property": ["Our DFT code, r²SCAN single point with density of states (7 atoms, 9×9×9 k-mesh, 16×16×16 k-mesh for the density of states): 9 s on 16 vCPUs (AMD EPYC)."]}}